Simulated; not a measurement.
{"formula": "CaSe", "space_group": "Fm-3m", "property": "infrared spectrum", "method": {"name": "r²SCAN+rVV10, from the harmonic vibrations at Γ and the Born charges, with the response to a field in r²SCAN", "program": "dft", "known_error": "In our tests of r²SCAN on 200 measured infrared and Raman lines of 41 crystals, half of the frequencies were within 1.6% and nine in ten within 7%, soft ones worst, but no intensity was compared with a measurement."}, "notes": ["By symmetry, the optical modes are T1u, seen in infrared spectra alone.", "The lines are at their harmonic, transverse frequencies. Stability away from Γ wasn't calculated. Intensities are areas, averaged over directions and for a mole of the formula as it's written. A relative one has the largest as 100. Only the main shares of the kinetic energy are given.", "The remaining notes are on the crystal's structure and ground state.", "The gap in r²SCAN+rVV10 is typically 20 to 30% too narrow, by our tests."], "structure": {"cell": {"a": 5.909}, "sites": [["Ca", "4a", 0, 0, 0], ["Se", "4b", 0.5, 0.5, 0.5]], "relaxed_in": "r²SCAN+rVV10", "starting_structure": "a measured one from the Crystallography Open Database"}, "values": {"infrared_active_lines": 1, "strongest_line_cm-1": 186, "its_intensity_km_per_mol": 596, "total_intensity_km_per_mol": 596, "highest_polar_longitudinal_frequency_cm-1": 269, "lines": [{"frequency_cm-1": 186, "symmetry": "T1u", "relative_intensity": 100, "raman_active": false, "kinetic_energy": "Ca 66%, Se 34%"}]}, "measured": ["The measured highest infrared-active phonon that isn't an LO mode is 168 cm⁻¹, by infrared reflection, on a single crystal (quoted by Rakesh Roshan et al., arXiv:2110.13857, 2021).", "A measured frequency includes anharmonicity, which a harmonic one leaves out, and a mode that the measurement doesn't see can lie higher.", "Measured: zone-centre LO phonon 220 cm⁻¹."], "ground_state": {"method": "r²SCAN+rVV10", "program": "dft", "energy_above_hull_meV_per_atom": 0, "magnetic_order": "none"}, "notes_on_the_results": {"notes": ["The Born charges, as means over directions and each element's atoms, are 2.33 for Ca and −2.33 for Se. A flat surface's strongest phonon polariton, at which the permittivity is −1, lies at 257 cm⁻¹."]}, "run_times": {"this_property": ["r²SCAN+rVV10 finite-difference Γ-point phonons with their ground state (2 atoms, 6×6×6 k-mesh): 8 s on 4 vCPUs (AMD EPYC 9R45).", "r²SCAN DFPT permittivity and Born charges with their ground state (2 atoms, 6×6×6 k-mesh, 6×6×6 k-mesh for the field's response in a reduced basis): 18 s on 4 vCPUs (Intel Xeon 6975P-C).", "Together these used 1.7 vCPU-minutes."]}}